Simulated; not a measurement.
{"material": "amorphous SiO₂/largely crystalline HfO₂ with an oxide layer of 50% Sn and 50% Zr", "family": "dipole layers between amorphous silica and largely crystalline hafnia", "design": {"dopant": "Zr", "codopant": "Sn", "share": 50}, "added_cations_1e14_per_cm2": {"Sn": 3.63, "Zr": 3.63}, "method": "Learned potentials made this structure. NEP89 quenched the two films, and PET-MAD relaxed them, and then, with every mass set to 25 u, melted the middle of the stack at 5000 K, held it at 3200 K for 4.5 ps, cooled it to 1400 K in 9 ps and then to 100 K, and relaxed it. r²SCAN at 500 eV (PAW, Γ point, dipole correction) then relaxed it for up to 12 steps, towards 0.12 eV/Å. Atoms tagged 0 stayed where the potentials put them, and those tagged 2 moved as one body. The undoped stacks' and crystalline oxides' values were calculated beforehand in the DFT code, with the same PAW files. A threshold shift is the vacuum step of a blank, which is the same stack with a layer of HfO₂, less this stack's.", "check_against_measurements": "This method missed its check: for six elements, differences between mean shifts were 0.32 V off, where 0.25 was allowed and predicting no change gives 0.44. That supports a large change's direction, and not its size. The other quantities are unchecked. No measured shift was compared for Sn. No measured shift was compared for Zr.", "limits": "There is no silicon channel, gate metal or fixed charge, and the layer was put at the interface by hand. The potentials have no explicit long-range electrostatics. PET-MAD's energies favour large dipoles more than r²SCAN's do, so it probably exaggerates differences between layers. The slab's free faces can set its gap. The melt's height is fixed by an assumed volume for each oxide, which the added thickness mostly repeats.", "note": "This is one small glass. Its step scatters from glass to glass by 0.6 to 1.2 V, depending on the layer, so only the mean of many is a prediction. A state's shares are as the DFT code divides it among the atoms, and another division would give other shares.", "zero_of_the_shifts": "The blank only adds HfO₂ to HfO₂, which should shift nothing, yet its vacuum step lies 0.26 ± 0.05 V from that of the stack with no layer, for an unknown cause. So the zero of these shifts is unsure by about that much, and those from the blank were mostly more negative than the measured ones. This layer's mean shift is negative from the blank and positive from the stack with no layer, so the calculation doesn't show which way it moves a threshold.", "threshold_shift_of_all_cells_V": {"mean": -0.092, "standard_error": 0.066, "cells": 121, "mean_from_the_stack_with_no_layer": 0.193}, "r2SCAN": {"vacuum_step_hafnia_less_silica_eV": -0.113, "slab_gap_eV": 2.763, "highest_filled_state_shares": {"Si": 0.0, "O": 0.94, "Hf": 0.05, "Sn": 0.0, "Zr": 0.0}, "lowest_empty_state_shares": {"Si": 0.05, "O": 0.59, "Hf": 0.02, "Sn": 0.31, "Zr": 0.03}, "threshold_shift_V": -1.283, "largest_force_left_eV_per_angstrom": 0.072, "dopants": {"Sn": {"effective_coordination_number": 4.72, "oxygen_bond_angstrom": 2.0, "share_of_its_oxygens_on_Si": 0.47, "share_of_its_oxygens_on_Hf": 0.29}, "Zr": {"effective_coordination_number": 4.79, "oxygen_bond_angstrom": 2.068, "share_of_its_oxygens_on_Si": 0.2, "share_of_its_oxygens_on_Hf": 0.75}}, "Si_O_Si_bridges": 42, "oxygens_on_one_Si": 12, "O_O_bonds": 0}, "structure_from_the_learned_potentials": {"cell_angstrom": [10.5, 10.5, 29.0], "elements": "Si O O Si O O O O O O O O O O Si O O O O Si O Si O Si O O O Si O O Si O Si Si O O O O O Si O O Si Si Si Si Si O O O O O O Si Si O O O Si Si Si Si O O O O O O Si Si O O O O Hf O O Hf Hf O O Hf O O O O O Hf Hf O O Hf Hf O O Hf O O O O O Hf O O O Hf Hf Hf O O Hf O O O Hf O O O O O O O O Hf O Hf Hf Hf Hf O O O O O O O O Hf Hf Hf Hf O O O O O Sn O Sn O O O O Zr Zr O O O O Zr O Zr O O Sn O O Sn", "tags": "100111110011010010000000101011011001100100010100000110010011110011111001221221222221111112221121211121212221121212221122112211212111221212221111111111111111111111111111", "positions_angstrom": [[5.77, 5.669, 9.733], [6.033, 1.217, 6.174], [3.886, 8.082, 8.49], [4.025, 6.804, 11.98], [10.173, 3.262, 11.294], [2.685, 7.725, 11.757], [9.817, 1.027, 9.723], [6.505, 4.454, 10.543], [4.447, 2.524, 7.901], [1.002, 2.716, 5.137], [4.833, 2.627, 11.182], [8.82, 6.16, 13.415], [8.086, 0.843, 7.86], [2.283, 3.886, 11.227], [3.244, 1.565, 8.43], [6.092, 9.52, 7.706], [0.773, 5.891, 11.788], [9.304, 9.105, 7.909], [6.905, 5.936, 5.903], [1.547, 9.244, 5.741], [5.449, 5.414, 8.153], [9.769, 4.477, 8.37], [0.288, 3.91, 7.27], [2.596, 6.413, 5.864], [6.031, 0.83, 14.21], [10.462, 9.365, 5.462], [8.462, 9.59, 10.343], [6.982, 0.121, 6.876], [3.602, 5.868, 13.195], [4.402, 6.02, 10.582], [2.14, 1.703, 5.752], [4.985, 0.618, 17.249], [3.495, 4.867, 14.46], [4.805, 9.402, 8.677], [7.857, 9.764, 5.808], [8.852, 3.355, 9.029], [8.352, 1.933, 14.855], [8.753, 5.523, 7.68], [1.642, 5.239, 5.266], [3.202, 2.496, 11.272], [5.622, 3.816, 6.002], [9.032, 7.354, 5.845], [8.516, 5.862, 6.116], [9.268, 9.412, 11.886], [4.952, 2.414, 6.35], [9.125, 2.418, 10.306], [9.152, 8.893, 6.274], [4.192, 6.049, 5.845], [2.104, 0.169, 5.2], [2.278, 7.878, 5.159], [9.487, 4.816, 5.255], [2.72, 1.814, 9.892], [1.381, 7.69, 9.577], [5.515, 5.344, 6.517], [2.284, 7.912, 8.241], [5.34, 9.629, 10.186], [2.138, 6.531, 7.419], [2.01, 1.713, 7.388], [8.953, 10.385, 8.908], [1.212, 7.434, 11.168], [0.79, 4.436, 10.929], [6.382, 3.082, 11.412], [3.814, 0.082, 8.268], [1.738, 9.137, 7.345], [0.314, 5.016, 9.5], [7.635, 2.116, 10.894], [6.794, 6.938, 9.779], [2.711, 1.515, 12.432], [6.809, 2.248, 14.362], [0.465, 4.179, 5.68], [3.65, 2.209, 5.403], [4.061, 3.456, 13.882], [7.331, 10.123, 23.796], [2.083, 3.112, 23.814], [7.908, 8.017, 19.592], [2.084, 10.116, 23.802], [4.527, 6.608, 23.863], [4.846, 9.198, 18.768], [5.956, 3.112, 22.322], [9.771, 3.115, 23.86], [7.331, 3.119, 23.79], [0.711, 10.117, 22.33], [9.772, 6.619, 23.854], [6.428, 8.058, 18.078], [7.914, 8.624, 12.483], [8.777, 6.2, 20.082], [3.885, 2.59, 19.035], [7.203, 1.342, 19.73], [7.112, 4.945, 19.697], [2.083, 6.619, 23.812], [4.527, 3.106, 23.858], [0.713, 3.118, 22.339], [4.998, 2.79, 17.408], [0.918, 3.133, 20.171], [10.096, 4.866, 22.044], [9.974, 0.72, 18.677], [2.12, 8.364, 21.85], [9.828, 2.372, 17.171], [5.928, 10.184, 20.159], [6.058, 8.265, 15.095], [7.368, 8.366, 21.845], [9.872, 0.48, 14.887], [10.094, 8.368, 22.038], [0.903, 6.647, 20.137], [2.122, 4.869, 21.857], [8.626, 8.367, 23.427], [3.375, 1.359, 23.435], [1.9, 8.374, 19.716], [6.966, 2.219, 17.879], [7.369, 4.874, 21.841], [2.357, 1.637, 19.74], [4.526, 10.109, 23.86], [4.114, 8.782, 16.802], [9.772, 10.117, 23.853], [8.622, 1.367, 23.424], [7.366, 1.367, 21.838], [9.489, 10.404, 16.903], [8.996, 2.078, 19.666], [10.095, 1.37, 22.04], [4.84, 1.36, 22.038], [0.775, 10.255, 20.133], [8.422, 10.06, 19.434], [4.845, 4.863, 22.047], [3.375, 8.358, 23.436], [8.664, 4.512, 18.362], [10.453, 4.936, 19.487], [8.623, 4.866, 23.427], [1.052, 3.285, 16.516], [5.957, 10.112, 22.328], [0.936, 1.864, 14.85], [6.315, 3.147, 20.264], [1.008, 4.704, 17.866], [2.119, 1.371, 21.85], [4.843, 8.36, 22.045], [8.933, 8.97, 14.974], [7.333, 6.618, 23.806], [0.997, 9.819, 15.522], [0.714, 6.617, 22.335], [5.962, 6.613, 22.332], [3.378, 4.86, 23.44], [10.185, 8.428, 16.59], [1.454, 1.327, 17.894], [5.859, 4.83, 17.918], [4.245, 5.565, 15.705], [9.643, 0.127, 12.832], [7.315, 6.112, 15.814], [6.573, 8.4, 11.034], [6.718, 3.133, 12.997], [2.908, 1.909, 14.341], [3.11, 10.261, 19.105], [0.022, 8.409, 11.668], [6.302, 3.156, 15.627], [1.894, 4.566, 14.784], [2.455, 10.179, 16.858], [8.236, 3.491, 16.675], [3.704, 7.741, 19.383], [3.17, 2.658, 16.308], [1.362, 8.686, 17.783], [5.335, 7.664, 12.39], [5.654, 6.555, 16.741], [3.434, 0.094, 14.982], [0.046, 5.555, 14.202], [9.869, 4.262, 15.534], [6.271, 6.667, 20.211], [7.759, 7.5, 14.362], [9.172, 7.752, 18.08], [0.344, 6.992, 15.346], [5.289, 10.036, 15.543]]}, "structure_after_r2SCAN": {"cell_angstrom": [10.5, 10.5, 29.0], "elements": "Si O O Si O O O O O O O O O O Si O O O O Si O Si O Si O O O Si O O Si O Si Si O O O O O Si O O Si Si Si Si Si O O O O O O Si Si O O O Si Si Si Si O O O O O O Si Si O O O O Hf O O Hf Hf O O Hf O O O O O Hf Hf O O Hf Hf O O Hf O O O O O Hf O O O Hf Hf Hf O O Hf O O O Hf O O O O O O O O Hf O Hf Hf Hf Hf O O O O O O O O Hf Hf Hf Hf O O O O O Sn O Sn O O O O Zr Zr O O O O Zr O Zr O O Sn O O Sn", "tags": "100111110011010010000000101011011001100100010100000110010011110011111001221221222221111112221121211121212221121212221122112211212111221212221111111111111111111111111111", "positions_angstrom": [[5.745, 5.692, 9.728], [6.033, 1.217, 6.174], [3.886, 8.082, 8.49], [3.984, 6.837, 11.952], [10.159, 3.286, 11.279], [2.653, 7.768, 11.73], [9.812, 1.028, 9.722], [6.482, 4.475, 10.521], [4.447, 2.524, 7.901], [1.002, 2.716, 5.137], [4.809, 2.631, 11.117], [8.768, 6.198, 13.336], [8.086, 0.843, 7.86], [2.269, 3.919, 11.202], [3.244, 1.565, 8.43], [6.092, 9.52, 7.706], [0.746, 5.922, 11.761], [9.304, 9.105, 7.909], [6.905, 5.936, 5.903], [1.547, 9.244, 5.741], [5.449, 5.414, 8.153], [9.769, 4.477, 8.37], [0.288, 3.91, 7.27], [2.596, 6.413, 5.864], [5.984, 0.849, 14.141], [10.462, 9.365, 5.462], [8.433, 9.597, 10.319], [6.982, 0.121, 6.876], [3.551, 5.903, 13.156], [4.369, 6.044, 10.558], [2.14, 1.703, 5.752], [4.949, 0.666, 17.138], [3.431, 4.891, 14.409], [4.805, 9.402, 8.677], [7.857, 9.764, 5.808], [8.858, 3.344, 9.012], [8.28, 1.99, 14.798], [8.753, 5.523, 7.68], [1.642, 5.239, 5.266], [3.179, 2.523, 11.243], [5.622, 3.816, 6.002], [9.032, 7.354, 5.845], [8.516, 5.862, 6.116], [9.231, 9.44, 11.871], [4.952, 2.414, 6.35], [9.118, 2.42, 10.305], [9.152, 8.893, 6.274], [4.192, 6.049, 5.845], [2.104, 0.169, 5.2], [2.278, 7.878, 5.159], [9.487, 4.816, 5.255], [2.682, 1.847, 9.865], [1.358, 7.708, 9.56], [5.515, 5.344, 6.517], [2.284, 7.912, 8.241], [5.332, 9.648, 10.181], [2.138, 6.531, 7.419], [2.01, 1.713, 7.388], [8.948, 10.388, 8.907], [1.18, 7.466, 11.153], [0.775, 4.46, 10.918], [6.351, 3.095, 11.369], [3.814, 0.082, 8.268], [1.738, 9.137, 7.345], [0.306, 5.033, 9.487], [7.613, 2.132, 10.863], [6.766, 6.961, 9.765], [2.679, 1.52, 12.372], [6.741, 2.275, 14.31], [0.465, 4.179, 5.68], [3.65, 2.209, 5.403], [3.975, 3.482, 13.807], [7.319, 10.23, 23.716], [2.071, 3.219, 23.733], [7.872, 8.096, 19.511], [2.071, 10.224, 23.721], [4.514, 6.716, 23.782], [4.817, 9.262, 18.689], [5.943, 3.219, 22.241], [9.758, 3.223, 23.779], [7.318, 3.226, 23.709], [0.698, 10.224, 22.249], [9.76, 6.726, 23.773], [6.384, 8.113, 17.977], [7.881, 8.653, 12.463], [8.751, 6.291, 19.986], [3.838, 2.641, 18.946], [7.181, 1.423, 19.669], [7.082, 5.028, 19.629], [2.071, 6.726, 23.731], [4.514, 3.214, 23.777], [0.7, 3.225, 22.258], [4.95, 2.84, 17.332], [0.9, 3.233, 20.085], [10.083, 4.974, 21.964], [9.928, 0.758, 18.593], [2.107, 8.472, 21.769], [9.753, 2.393, 17.052], [5.902, 10.257, 20.059], [6.031, 8.289, 15.038], [7.355, 8.473, 21.764], [9.816, 0.557, 14.85], [10.082, 8.475, 21.958], [0.876, 6.75, 20.038], [2.11, 4.976, 21.776], [8.613, 8.474, 23.346], [3.363, 1.466, 23.354], [1.878, 8.463, 19.648], [6.899, 2.266, 17.808], [7.357, 4.982, 21.76], [2.299, 1.717, 19.673], [4.514, 10.216, 23.78], [4.061, 8.833, 16.728], [9.76, 10.224, 23.772], [8.61, 1.474, 23.343], [7.354, 1.475, 21.758], [9.406, 10.432, 16.825], [8.976, 2.133, 19.558], [10.082, 1.477, 21.959], [4.827, 1.467, 21.958], [0.771, 10.369, 20.049], [8.399, 10.121, 19.38], [4.832, 4.97, 21.966], [3.363, 8.466, 23.355], [8.632, 4.538, 18.314], [10.432, 5.033, 19.411], [8.61, 4.974, 23.346], [0.973, 3.32, 16.464], [5.944, 10.22, 22.247], [0.851, 1.966, 14.732], [6.293, 3.232, 20.181], [0.953, 4.771, 17.772], [2.107, 1.479, 21.77], [4.83, 8.468, 21.964], [8.934, 8.999, 14.888], [7.32, 6.725, 23.725], [0.958, 9.938, 15.466], [0.701, 6.725, 22.254], [5.949, 6.72, 22.252], [3.366, 4.967, 23.36], [10.187, 8.489, 16.518], [1.395, 1.425, 17.818], [5.847, 4.876, 17.833], [4.195, 5.564, 15.659], [9.587, 0.184, 12.777], [7.262, 6.113, 15.747], [6.552, 8.413, 11.026], [6.66, 3.166, 12.95], [2.827, 1.933, 14.276], [3.09, 10.347, 18.991], [-0.013, 8.437, 11.647], [6.219, 3.196, 15.553], [1.834, 4.61, 14.733], [2.433, 10.297, 16.799], [8.159, 3.557, 16.617], [3.666, 7.816, 19.307], [3.101, 2.637, 16.231], [1.333, 8.802, 17.713], [5.294, 7.692, 12.358], [5.607, 6.593, 16.679], [3.391, 0.122, 14.886], [-0.018, 5.581, 14.152], [9.789, 4.319, 15.487], [6.246, 6.761, 20.116], [7.752, 7.523, 14.346], [9.135, 7.832, 17.982], [0.295, 7.028, 15.275], [5.226, 10.053, 15.456]]}, "run_times": ["melt and quench of 2 cells with the learned potential PET-MAD, 64 runs (168 atoms): 2,034 to 7,077 s each on 4 vCPUs (AMD EPYC, Intel Xeon).", "r²SCAN relaxation, 127 runs (168 atoms): 129 to 1,223 s each on 16 vCPUs (AMD EPYC, Intel Xeon).", "HSE06 single point, 4 runs (168 atoms): 592 to 696 s each on 16 vCPUs (AMD EPYC, Intel Xeon)."]}